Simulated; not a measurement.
{"formula": "Na2Sb2(C2O4)F6", "space_group": "C2/c", "property": "relaxed structure and formation energy", "method": {"name": "r²SCAN", "program": "dft", "known_error": "On oxides and halides in our tests, it missed measured formation enthalpies by 0.07 eV per atom and volumes by 1% on average. Its competing phases and elements may have used any of our builds. Put on one zero, their energies agreed within 0.13 meV per atom in nine of ten, but about one magnetic run in fifty ended in another state."}, "notes": ["A learned potential took the relaxation's first steps, and DFT finished it. No distortion of lower symmetry was looked for, except any that an order of spins or orbitals brings, so the crystal may be unstable against one.", "The values with spin–orbit coupling rest on a further run, with no atom moved. All the others leave it out.", "The hull is built from a list of measured and predicted phases of these elements, in the same method. Most of those were relaxed by a learned potential and then loosely by DFT, which in a few left the potential's cell as it was.", "A label such as O1 counts that element's sites, in the structure's order.", "Our list of phases has no other structure of this formula, so none was compared.", "The gap in r²SCAN is typically 20 to 30% too narrow, by our tests."], "structure": {"cell": {"a": 17.191, "b": 6.349, "c": 8.217, "beta": 97.93}, "sites": [["Na", "8f", 0.2094, 0.1151, 0.3225], ["Sb", "8f", 0.1055, 0.3772, 0.8901], ["C", "8f", 0.0322, 0.0729, 0.4719], ["O", "8f", 0.0288, 0.2641, 0.5045], ["O", "8f", 0.0833, 0.0131, 0.897], ["F", "8f", 0.1335, 0.3079, 0.1223], ["F", "8f", 0.1925, 0.411, 0.4564], ["F", "8f", 0.1966, 0.2338, 0.8116]], "relaxed_in": "r²SCAN", "before_relaxation": {"source": "a measured one from the Crystallography Open Database", "space_group": "C2/c", "cell": {"a": 17.213, "b": 6.342, "c": 8.168, "beta": 97.7}, "sites": [["Na", "8f", 0.212, 0.112, 0.324], ["Sb", "8f", 0.106, 0.3766, 0.8888], ["C", "8f", 0.034, 0.074, 0.476], ["O", "8f", 0.03, 0.264, 0.503], ["O", "8f", 0.079, 0.018, 0.894], ["F", "8f", 0.134, 0.31, 0.119], ["F", "8f", 0.192, 0.416, 0.448], ["F", "8f", 0.194, 0.23, 0.804]]}}, "values": {"formation_energy_eV_per_atom": -2.101, "energy_above_hull_meV_per_atom": 29, "cohesive_energy_eV_per_atom": 4.55, "band_gap_eV": 3.47, "gap_is_direct": false, "least_direct_gap_eV": 3.56, "density_g_per_cm3": 3.68, "volume_Å3_per_atom": 13.88, "magnetic_order": "none", "formation_energy_with_spin_orbit_eV_per_atom": -2.095, "band_gap_with_spin_orbit_eV": 3.47, "least_direct_gap_with_spin_orbit_eV": 3.56, "dimensions_of_bonding": 3, "is_polar": false, "nearest_neighbours_Å": {"C–O": 1.25, "Sb–F": 1.95, "Na–F": 2.22}, "neighbours": {"Na": "5 F at 2.22 to 2.31 Å and 1 O at 2.47 Å", "Sb": "3 F (1 at 1.95, 1 at 1.99 and 1 at 2.03 Å) and 2 O at 2.34 and 2.67 Å [1 more O at 2.86 Å]", "C": "2 O at 1.25 and 1.27 Å (125° apart) and 1 C at 1.56 Å", "O1": "1 C at 1.25 Å and 1 Sb at 2.67 Å (C–O–Sb 113°)", "O2": "1 C at 1.27 Å, 1 Sb at 2.34 Å and 1 Na at 2.47 Å", "F1": "1 Sb at 1.95 Å and 1 Na at 2.31 Å", "F2 and F3": "1 Sb at 1.99 to 2.03 Å and 2 Na at 2.22 to 2.31 Å"}, "shortest_distances_of_other_pairs_Å": {"Na–Na": 3.5, "Na–Sb": 3.68}, "lowest_mixture_of_other_formulas": [{"formula": "Na2SbF5", "space_group": "P2_12_12_1", "share_of_atoms": 0.5, "formation_energy_eV_per_atom": -2.776, "structure_is_from": "the Materials Project"}, {"formula": "CO2", "space_group": "Pa-3", "share_of_atoms": 0.281, "formation_energy_eV_per_atom": -1.365, "structure_is_from": "the Materials Project"}, {"formula": "SbOF", "space_group": "Pnma", "share_of_atoms": 0.188, "formation_energy_eV_per_atom": -1.909, "structure_is_from": "the Materials Project"}, {"formula": "C", "share_of_atoms": 0.031}], "energy_above_that_mixture_meV_per_atom": 29}, "measured": ["Measured at an unlisted temperature: a = 17.213 Å, b = 6.342 Å, c = 8.168 Å and β = 97.70° (Marsh, Acta Crystallographica B, 1997; COD 2101786). The relaxed volume is 0.5% larger. In the measured cell, the relaxed fractional coordinates put every atom within 0.09 Å of its measured place. One Na atom's nearest O in the measured crystal lies at 2.57 Å, and in the relaxed one those two lie 2.47 Å apart. Either the calculation or the measurement may be at fault, since published coordinates are often much less sure than the cell.", "Measured: volume 13.81 Å³/atom (diffraction)."], "notes_on_the_results": {"notes": ["Through its 1 O and 5 F, Na shares edges with 1 Na and 1 Sb, and corners with 2 Na (Na–F–Na 111°) and 4 Sb. Through its 2 O and 3 F, Sb shares an edge with 1 Na, and corners with 4 Na. That count leaves out C.", "The formation energy is relative to bcc Na, rhombohedral Sb, graphite, O₂ molecules and F₂ molecules.", "The relaxed crystal is itself among the listed phases, one from the Materials Project, and the Materials Project or the COD lists a sample in its space group.", "No moments survive from a start with parallel spins.", "The band gap is indirect, from the zone-boundary point k = (0.5, 0.5, 0) to the zone-boundary point k = (1, 0, 0). The least direct gap lies at the zone-boundary point k = (0.5, 0.5, 0). Here k is in the reciprocal axes of the conventional cell."]}, "run_times": {"relaxation_and_ground_state": ["The learned potential PET-MAD, first guess at the structure, which DFT may not use (32 atoms): 17 s on 4 vCPUs (AMD EPYC).", "r²SCAN single point, 2 runs (32 atoms): 13 s (24 k-points, spin-polarised) and 17 s (100 k-points) on 16 vCPUs (AMD EPYC).", "r²SCAN single point (32 atoms, 15 k-points): 16 s on 4 vCPUs (AMD EPYC).", "r²SCAN relaxation (32 atoms, 24 k-points, 7 steps): 15 s on 16 vCPUs (AMD EPYC).", "r²SCAN single point with band energies, 3 runs (32 atoms, 24 k-points): from 11 s (bands at 15 k-points) to 25 s (bands at 58 k-points) on 16 vCPUs (AMD EPYC), summing to 51 s.", "r²SCAN+SOC single point with band energies (32 atoms, 15 k-points, bands at 12 k-points): 23 s on 16 vCPUs (AMD EPYC).", "Together these used 34 vCPU-minutes."]}}